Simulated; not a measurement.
{"formula": "Cs2HgSn3S8", "space_group": "P2_12_12_1", "property": "relaxed structure and ground state", "method": {"name": "vdW-DF3-opt2", "program": "VASP 6.6.1", "in_general": "The crystal is relaxed with density functional theory in VASP, a plane-wave PAW code, using vdW-DF3-opt2, a nonlocal van der Waals functional, with spin. DFT starts from a learned potential's guess (PET-MAD or PET-OMat) where that lies near the starting structure, and from the starting structure too where the guess goes far. A few collinear magnetic orders are tried wherever a moment survives, and the relaxation keeps the starting symmetry unless such an order lowers it. All this is at 0 K, for perfectly ordered crystals, without zero-point energy, spin–orbit coupling or a Hubbard U. VASP gives the energies, forces and stresses, and our own optimiser moves the atoms and the cell, with the stress corrected for the finite cutoff."}, "structure": {"cell": {"a": 7.67, "b": 12.097, "c": 18.032}, "sites": [["Cs", "4a", 0.2352, 0.1829, 0.1609], ["Cs", "4a", 0.2492, 0.1275, 0.5503], ["Hg", "4a", 0.0223, 0.9967, 0.3485], ["Sn", "4a", 0.0128, 0.4784, 0.6529], ["Sn", "4a", 0.2308, 0.4208, 0.9841], ["Sn", "4a", 0.2387, 0.4469, 0.3223], ["S", "4a", 0.0107, 0.1039, 0.7386], ["S", "4a", -0.0008, 0.6166, 0.5515], ["S", "4a", 0.0256, 0.8791, 0.2279], ["S", "4a", 0.0362, 0.8656, 0.4604], ["S", "4a", 0.2331, 0.859, 0.8533], ["S", "4a", 0.2334, 0.6322, 0.1615], ["S", "4a", 0.2337, 0.6186, 0.9517], ["S", "4a", 0.2443, 0.6446, 0.3561]], "relaxed_in": "vdW-DF3-opt2", "starting_structure": "a measured one from the Crystallography Open Database", "before_relaxation": {"space_group": "P2_12_12_1", "cell": {"a": 7.667, "b": 12.341, "c": 17.901}, "sites": [["Cs", "4a", 0.2379, 0.1837, 0.1593], ["Cs", "4a", 0.2458, 0.1368, 0.5541], ["Hg", "4a", 0.0301, 0.9951, 0.3503], ["Sn", "4a", 0.0148, 0.4811, 0.6516], ["Sn", "4a", 0.231, 0.4269, 0.9842], ["Sn", "4a", 0.2344, 0.4534, 0.3196], ["S", "4a", 0.0041, 0.0988, 0.7388], ["S", "4a", 0.0041, 0.6121, 0.5509], ["S", "4a", 0.0246, 0.8854, 0.2294], ["S", "4a", 0.0326, 0.871, 0.4628], ["S", "4a", 0.2288, 0.8666, 0.854], ["S", "4a", 0.231, 0.6222, 0.1593], ["S", "4a", 0.2383, 0.6161, 0.9473], ["S", "4a", 0.2402, 0.6425, 0.3586]]}}, "values": {"volume_Å3_per_atom": 29.88, "density_g_per_cm3": 4.28, "formation_energy_eV_per_atom": -0.65, "band_gap_eV": 1.4, "least_direct_gap_eV": 1.4, "magnetic_order": "none"}, "measured": ["Measured at an unlisted temperature: a = 7.667 Å, b = 12.341 Å and c = 17.901 Å (Morris et al., Chemistry of Materials, 2013; COD 4001814). The relaxed volume is 1.2% smaller. In the measured cell, the relaxed fractional coordinates put every atom within 0.14 Å of its measured place."], "notes_on_the_results": {"notes": ["Relaxed Cs₂HgSn₃S₈: space group P2_12_12_1, 56 atoms in the primitive cell, 29.88 Å³ per atom, 4.28 g/cm³", "Neighbours: Cs1 has 11 S at 3.52 to 4.31 Å, 1 Cs at 4.25 Å, 2 Hg at 4.28 and 4.38 Å and 4 Sn at 4.29 to 4.53 Å [1 more S at 4.85 Å]. Cs2 has 9 S at 3.53 to 3.97 Å. Hg has 4 S (2 at 2.56, 1 at 2.57 and 1 at 2.60 Å) [HgS₄ tetrahedron, angles 97 to 119°]. Sn1, Sn2 and Sn3 have 4 S at 2.37 to 2.48 Å [SnS₄ tetrahedron, angles 94 to 118°]. S1, S2 and S7 have 2 Sn at 2.44 to 2.48 Å (85 to 102° apart) and 3 Cs at 3.55 to 4.31 Å. S3 has 1 Sn at 2.37 Å, 1 Hg at 2.60 Å (Sn–S–Hg 97°) and 3 Cs (1 at 3.64, 1 at 3.70 and 1 at 4.19 Å). S4 has 1 Sn at 2.37 Å, 1 Hg at 2.57 Å (Sn–S–Hg 97°) and 3 Cs (1 at 3.74, 1 at 3.92 and 1 at 4.06 Å). S5 has 1 Sn at 2.38 Å, 1 Hg at 2.56 Å (Sn–S–Hg 99°) and 2 Cs at 3.52 and 3.56 Å. S6 has 1 Sn at 2.37 Å, 1 Hg at 2.56 Å (Sn–S–Hg 105°) and 1 Cs at 3.53 Å. S8 has 2 Sn at 2.45 and 2.47 Å (85° apart) and 2 Cs at 3.72 and 4.03 Å. The shortest Sn–Sn distance is 3.34 Å and Hg–Sn 3.70 Å.", "Formation energy: −0.650 eV per atom, from bcc Cs (space group Im-3m), bcc Hg (space group Im-3m; vdW-DF3-opt2 puts this form 17 meV per atom lower than α-Hg), white Sn (space group I4_1/amd; vdW-DF3-opt2 puts this form 13 meV per atom lower than grey Sn) and orthorhombic S₈ (space group Fddd).", "Magnetism: no moments survive from a start with parallel spins.", "Band gap (vdW-DF3-opt2): 1.40 eV, direct, at Γ."]}, "run_times": {"this_calculation": ["The learned potential PET-MAD, first guess at the structure, which DFT may not use (56 atoms): 11 s on 4 vCPUs (Intel Xeon).", "VASP, vdW-DF3-opt2 single point, 2 runs (56 atoms): 15 min (4 k-points, spin-polarised, light settings) and 27 min (12 k-points) on 32 vCPUs (AMD EPYC).", "The learned potential PET-OMat, finite-difference Hessian to precondition DFT's relaxation (56 atoms): 15 s on 4 vCPUs (Intel Xeon).", "VASP, vdW-DF3-opt2 relaxation (56 atoms, 4 k-points, 6 steps): 67 min on 32 vCPUs (AMD EPYC).", "VASP, vdW-DF3-opt2 single point with band energies (56 atoms, 8 k-points, bands at 39 k-points): 2.1 h on 32 vCPUs (AMD EPYC).", "Together these used 125 vCPU-hours."]}}